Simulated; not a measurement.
{"formula": "C8H12Br2O4", "space_group": "P2_1/c", "property": "effective masses", "method": {"name": "r²SCAN+rVV10 without spin–orbit coupling or phonons, as the bare bands' conductivity masses, averaged over each edge's carriers at 300 K", "program": "The DFT code and BoltzTraP2 26.3.1"}, "notes": ["A carrier's mass is the harmonic mean over directions.", "The distance to the next band is the least at one k-point, among the states within 0.1 eV of the edge.", "Coordinates of k are in the reciprocal axes of the conventional cell.", "The remaining notes are on the crystal's structure and ground state.", "In a crystal of molecules, the gap in r²SCAN+rVV10 was typically 35 to 45% narrower than by G₀W₀ in our tests."], "structure": {"cell": {"a": 4.365, "b": 11.834, "c": 10.459, "beta": 90.84}, "sites": [["C", "4e", 0.0575, 0.0017, 0.3161], ["C", "4e", 0.0706, 0.0411, 0.4532], ["C", "4e", 0.2302, 0.0796, 0.2286], ["C", "4e", 0.2939, 0.1398, 0.0171], ["H", "4e", 0.0561, 0.6211, 0.0456], ["H", "4e", 0.1754, 0.0119, 0.7186], ["H", "4e", 0.1817, 0.124, 0.9256], ["H", "4e", 0.3072, 0.0609, 0.4805], ["H", "4e", 0.2836, 0.2291, 0.0417], ["H", "4e", 0.5322, 0.1122, 0.0167], ["O", "4e", 0.1243, 0.0745, 0.1089], ["O", "4e", 0.4451, 0.1373, 0.2637], ["Br", "4e", 0.2585, 0.6476, 0.7928]], "relaxed_in": "r²SCAN+rVV10", "starting_structure": "a measured one from the Crystallography Open Database"}, "values": {"electron_mass_mₑ": 6.9, "electron_masses_by_direction_mₑ": {"at 15° from a": 3.5, "at 15° from the normal to the ab plane": 10, "along b": 18}, "electron_density_of_states_mass_mₑ": 8.9, "effective_density_of_conduction_states_at_300_K_per_cm3": 6.6e+20, "conduction_bottom_at": "zone-boundary point k = (0, 0.5, 0)", "distance_to_the_next_conduction_band_eV": 0.0, "hole_mass_mₑ": 7.2, "hole_masses_by_direction_mₑ": {"along b": 5.1, "at 25° from a": 6.0, "at 3° from [101]": 18}, "hole_density_of_states_mass_mₑ": 7.9, "effective_density_of_valence_states_at_300_K_per_cm3": 5.6e+20, "valence_top_at": "zone-boundary point k = (0.5, 0, 0)", "distance_to_the_next_valence_band_eV": 0.0}, "ground_state": {"method": "r²SCAN+rVV10", "program": "dft", "energy_above_hull_meV_per_atom": 206, "magnetic_order": "none"}, "notes_on_the_results": {"notes": ["Two bands meet at the conduction bottom, to within 5 meV.", "The remaining notes are on the crystal's structure and ground state.", "Its volume ends 7% smaller than in the measured structure from which it began. The calculation leaves out thermal and zero-point expansion."], "on_the_method": {"known_error": "We have no test on crystals of molecules or on bands as narrow as its electrons' and holes', whose masses depend strongly on the functional, and whose real carriers often hop as small polarons."}}, "run_times": {"this_property": ["r²SCAN+rVV10 single point with band energies, 6 runs (52 atoms, 20 k-points): from 7 s (bands at 1 k-point) to 47 s (bands at 320 k-points) on 16 vCPUs, summing to 2.4 min.", "BoltzTraP2, band interpolation and Boltzmann transport (52 atoms, 12 bands, 486 irreducible k-points): 4 s on 4 vCPUs (AMD EPYC).", "Together these used 38 vCPU-minutes."]}}